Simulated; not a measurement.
{"material": "amorphous Si₃₆B₃₅Y₂₉ oxide", "nominal_atomic_percent": {"B": 13.06, "O": 62.69, "Si": 13.43, "Y": 10.82}, "how_its_cells_were_made": "The learned potential PET-MAD-S 1.6 cooled 6 melts of about 100 atoms (starting temperature 4000 to 4400 K) at 110 to 120 K/ps, with its pressure corrected to DFT's, to 45% of their starting temperature, and then to 300 K in a few ps. VASP, in r²SCAN+rVV10 without spin, then relaxed each glass's atoms and volume at 0 K. Springs kept the hot anions from pairing. So fast a quench leaves more disorder than a real glass has, and the composition may really crystallise or unmix.", "cell": "Number 4 of 6. One cell's values scatter about the glass's.", "atoms_in_the_cell": {"B": 13, "O": 64, "Si": 14, "Y": 11}, "structure": {"method": "A learned potential's quench, last relaxed in r²SCAN+rVV10 by our DFT code.", "cubic_cell_side_angstrom": 11.029, "positions_angstrom": {"B": [[4.31, 2.43, 0.95], [10.18, 5.92, 5.99], [7.56, 10.15, 9.96], [6.52, 7.84, 6.3], [8.87, 7.86, 5.12], [3.2, 2.89, 8.32], [5.47, 7.32, 4.17], [0.16, 0.4, 8.72], [1.52, 8.27, 5.26], [3.49, 8.64, 10.64], [6.97, 6.9, 8.4], [9.47, 3.47, 5.82], [7.33, 3.75, 3.15]], "O": [[1.88, 7.02, 5.53], [3.72, 1.83, 8.97], [4.57, 3.49, 0.07], [10.39, 4.98, 2.37], [7.75, 5.89, 7.9], [10.72, 9.11, 0.92], [8.11, 0.36, 6.31], [0.64, 3.34, 0.69], [10.56, 6.31, 7.16], [10.38, 4.51, 5.61], [7.83, 10.04, 8.61], [6.19, 7.67, 7.62], [2.63, 7.74, 10.09], [0.24, 2.45, 3.05], [3.4, 0.0, 6.49], [2.84, 5.39, 0.32], [1.67, 4.41, 3.29], [1.04, 0.78, 5.75], [1.21, 9.28, 6.21], [9.58, 6.68, 5.0], [7.02, 7.17, 9.76], [6.57, 3.62, 8.52], [1.43, 8.64, 3.93], [8.19, 3.65, 6.33], [0.5, 6.18, 10.58], [7.84, 7.96, 6.01], [9.12, 4.91, 0.02], [9.35, 4.05, 8.55], [6.4, 10.67, 10.41], [4.86, 5.79, 9.79], [7.75, 4.73, 2.31], [8.03, 2.48, 3.01], [1.93, 7.45, 1.53], [1.5, 10.9, 8.25], [5.55, 0.95, 3.56], [4.56, 1.21, 0.42], [5.49, 7.88, 5.43], [4.37, 7.31, 3.41], [8.26, 1.5, 8.9], [6.78, 8.67, 1.98], [7.42, 2.33, 0.37], [3.28, 1.9, 4.64], [1.2, 0.67, 1.26], [7.56, 0.12, 2.03], [10.52, 10.97, 3.11], [3.05, 4.1, 8.95], [8.6, 6.95, 1.79], [5.33, 1.8, 6.5], [10.17, 0.1, 7.71], [4.83, 8.3, 10.85], [3.1, 9.85, 0.1], [9.65, 1.47, 1.18], [8.58, 9.82, 10.86], [9.23, 8.97, 4.4], [3.43, 10.9, 2.71], [6.44, 3.8, 4.11], [10.05, 8.31, 9.33], [9.92, 2.26, 5.41], [10.98, 10.72, 9.99], [6.66, 6.78, 3.71], [3.85, 2.56, 2.22], [0.41, 1.76, 9.14], [2.84, 2.72, 6.96], [6.05, 6.33, 1.04]], "Si": [[8.05, 1.59, 1.63], [8.53, 0.29, 7.89], [4.01, 1.27, 3.27], [10.16, 9.39, 10.44], [9.05, 5.35, 1.54], [3.81, 1.56, 6.2], [1.82, 10.71, 6.67], [1.87, 6.7, 0.09], [7.89, 4.23, 7.89], [6.96, 7.07, 2.15], [5.67, 6.9, 10.62], [3.8, 4.68, 10.29], [10.96, 1.14, 2.11], [0.58, 3.89, 2.18]], "Y": [[1.65, 9.62, 2.04], [2.2, 0.77, 10.3], [8.93, 9.38, 2.19], [6.08, 1.87, 9.69], [1.09, 2.93, 5.12], [6.89, 1.89, 5.07], [9.82, 2.82, 10.26], [5.45, 10.36, 1.42], [9.95, 6.22, 9.21], [2.41, 6.53, 3.49], [10.09, 10.89, 5.35]]}}, "density": {"method": "The volume that VASP's r²SCAN+rVV10 gave after the learned potential's quench.", "known_error": "It was 4% from the measured density (root mean square) in 45 oxide glasses and dense films.", "g_per_cm3": 3.14}, "thermal_conductivity": {"method": "Calculated by the harmonic theory of Allen and Feldman, in r²SCAN+rVV10 without spin, by our plane-wave PAW DFT code. That relaxed the cell's atoms again at its volume, to 0.003 eV/Å, and found its force constants by perturbation theory, at 500 eV and Γ. They were interpolated to 4×4×4 wavevectors, with the long-ranged forces of the Born charges. A mode's diffusivity sums its couplings to the others by the heat flux, and we gave that sum's delta function a Gaussian's standard deviation of 1.4 meV, which is four spacings of the lower half of the modes. The modes have Bose–Einstein statistics, and the structure is frozen at every temperature. Anharmonicity, the long free paths of sound waves, any electrons' heat and a film's interfaces are left out.", "known_error": "It usually reads low, and it failed its check on films. For about 55 bulk oxide glasses at room temperature, it gave a median 0.8 of the measured value, and 0.65 to 1.1 for eight in ten. About a quarter of those were measured as diffusivities, which we multiplied by our own heat capacities. For 19 oxide and nitride films the median was 0.8 too, but that range was 0.5 to 1.6, and it predicted the changes between one laboratory's films no better than assuming none. In–Zn and In–Ga–Zn oxides read 0.45 to 0.75, and no oxide of Hf or Zr could be checked. Other temperatures are nearly unchecked, and the cold values can be much lower still, as Si₃N₄'s was at 100 K.", "at_300_k_w_per_m_k": 0.601, "along_x_y_and_z_at_300_k_w_per_m_k": [0.539, 0.59, 0.673], "by_temperature_w_per_m_k": {"100 K": 0.347, "150 K": 0.451, "200 K": 0.519, "250 K": 0.566, "300 K": 0.601, "400 K": 0.649, "500 K": 0.68, "600 K": 0.701}}, "dielectric_response": {"method": "Perturbation theory in r²SCAN+rVV10 by our DFT code, on a shifted 2×2×2 mesh, with the ions' part from the harmonic modes at Γ. One soft mode can dominate that part in a cell.", "known_error": "These weren't themselves checked against measurements. In 356 oxide cells both constants were a median 2% above those of a method in VASP, whose static constant erred by about 25% against measured oxides. That one was 1.6 to 1.8 times too high for five of nine films with much La or Zr, and only 0.4 to 0.6 of the four highest measured constants, those of Nb₂O₅, SrTa₂O₆, LaLuO₃ and a bismuth borate.", "electronic_dielectric_constant": 2.68, "static_dielectric_constant": 7.75, "mean_born_charges_e": {"B": 2.23, "O": -1.77, "Si": 3.2, "Y": 3.62}}, "run_times": ["r²SCAN+rVV10 relaxation, perturbation theory with a field and Allen–Feldman sums in our DFT code (102 atoms): 402 s on 16 vCPUs (AMD EPYC)."]}